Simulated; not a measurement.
{"film": "Ru", "face": "Ru(0001)", "precursor": "Ru(CO)5", "co_reactants": ["CH3CH2I", "H2"], "about": "A calculated cycle of thermal atomic layer deposition (ALD), in growth on one face of the film itself, so it says nothing of nucleation on another material. Its values are calculated, and use a measurement only where they say so. The precursor and the process may never have been tried, and volatility wasn't calculated. * marks an adsorbed species, (g) a gas and (s) a solid. Formulas show which atoms are joined, and no multiple bonds.", "caveat": "In rev-vdW-DF2's tests of this slab with Cl, CO and an adatom, a finer k-mesh than the energies' moved an energy of adsorption by up to 0.01 eV (0.5%), a wider cell (where the site was the same) by 0.01 eV (0.6%), and more held layers by 0.07 eV (3.3%), where the percentages are of those energies' mean size.", "series": ["Thermal ALD on Ru(0001) with CH3CH2I and then H2, in which the metal's precursor changes", "Thermal ALD on Ru(0001) from Ru(CO)5, in which the co-reactant changes", "Thermal ALD from Ru(CO)5 and CH3CH2I and then H2, in which the film or its face changes"], "conditions": "Ru(CO)5 at 10 Pa for 2 s, then CH3CH2I at 100 Pa for 10 s, then H2 at 100 Pa for 10 s, each followed by 5 s in vacuum.", "method": {"slab": "The slab was cut from the crystal at rev-vdW-DF2's lattice (a = 2.711, c = 4.276 Å), and is 6.4 Å thick, with its lowest 50% of atoms held.", "dft": "Plane-wave PAW DFT in our DFT code. Each adsorbed fragment and each step was calculated alone on a slab about 11 to 14 Å wide. Learned potentials proposed poses and paths, and rev-vdW-DF2 gave the structures and the adsorbates' harmonic vibrations. r²SCAN+rVV10, optB88-vdW and RPBE are single points on those. optB88-vdW is close kin to rev-vdW-DF2, so their agreement shows little. RPBE has no dispersion, and can leave a molecule unbound on those structures, which acts as a false barrier to its landing, so its kinetics means little for bulky precursors.", "network": "The steps were listed by rule: the loss of each ligand, the scissions of small fragments, chosen transfers of H and of ligands, and the ways to volatile products. A step outside that list may be faster. A metal complex or silane that any of our cycles doses is taken only in the pose in which it lands, even where a step makes it on the face. Some have a form that is lower by 0.2 to about 2 eV, so such a step can be far too slow. A larger ligand breaks down only by the one or two routes that a rough search with the learned potential PET-MAD found easiest, and takes H in one order. That choice matters: for one Ru precursor, adding other cycles' carbon fragments cut the growth 7 to 600 times, and the precursor's own deposition thousands of times.", "rates": "Harmonic transition-state theory, on the adsorbates' own modes less a saddle's lowest, with those under 50 cm⁻¹ raised to that, and ideal gases with their full entropy. There's no tunnelling, and equivalent paths count once. Diffusion and a molecule's landing in its adsorbed state are assumed to have no barrier. An atom joins or leaves a solid, with no barrier, as a bare adatom. On a flat face a lone one usually lies well above the solid, so the last ligand may leave more easily at a real step or island. A metal atom can also do so with one of the face's O, as at a kink, and in a further run with one halogen. Either can give etching, which may or may not be real. Where DFT's layers of a compound film's own elements, or of Al or Zn, gather into islands, atoms also pass straight between those and the solids, which can speed etching as well as growth, though a step's values are a lone adatom's. Other atoms first have to leave theirs.", "simulation": "Our own mean-field rate equations, with 15 sites a nm² and nothing fitted to measurements, ran from the clean face for up to 100 cycles. Residues can go on building up for thousands, so even a growth that isn't marked as still changing may later fall, or stop. By-products never return, one with a metal, Si or B but no C or H leaves no faster than its vapour pressure in that functional allows (where it isn't also a reactant, and the calculated solids and 100 Pa of O2 can make it up; RPBE's is often many powers of ten above the others', and can give false etching), and the face keeps its structure. In a cycle, residues stay on top and block the face, and a solid that their chemical potentials favour is only noted. The precursor was also run by itself, on the steps that all its cycles on this face share, and once more with its metal's carbides, nitrides, oxides and phosphides free to grow and one atomic layer of the film within reach. Any carbon of its own can also become graphite, with no barrier, in a third such run, and in no other. In those three its own O, and its N except on a nitride, are crowded as its other fragments are. No other solid has a surface of its own, so the model can miss the growth of an oxide that ends a real window. The cycles ended sooner only where they repeated exactly, or were very slow to integrate. Any others are marked as still changing if their deposit varied by over 5% plus 0.005 atoms a nm² in the last 30, unless they swing. A swing's mean can depend on the time steps. Bare foreign adatoms that are under 1e-20 a site name no solid, unless the face also holds islands of them, or bare carbon chains.", "crowding": "A fragment's binding weakens as in DFT's layers of it, or of one with the same two or more atoms other than H, and steeply beyond the densest, which a small cell can make too sharp for a large ligand. Any other, and NH3, is raised by the layer's spreading pressure times its van der Waals footprint, and if it's volatile by at most its binding. Any attraction in DFT's layers is left out, unless single atoms gather into islands. A gas with a calculated vapour pressure counts as volatile above 1e-4 Pa, a sharp switch that can itself start or stop the growth. Only this cycle's own layers lend their curves, so another cycle on this face may crowd the same fragment differently. A molecule that may lie on top of the layer takes almost no room, so one that evaporates slowly can pile up past a layer. A metal complex's saddle is raised as its reactants are, and any other by the mean of its two sides. There are no hydrogen bonds between unlike species, so NH3 and H2O are hindered too much. In 5678 of our rev-vdW-DF2 calculations of a fragment or a saddle in a layer of another, made after this rule was chosen, the mean rise was 0.52 eV, and 0.80 eV by this rule, whose mean error was 0.50 eV (77% of the rises' mean size). 40% of those layers were of O, CO, Cl or F, and 75% on pure metals. A full layer can jam, since a step's products need their whole size in it, which can give a false lack of growth. Growth can be very sensitive to those sizes: making one residue 7% smaller cut one cycle's a hundredfold, and giving fragments that differ only in H their own sizes, in place of one, moved some onsets by over 200 K, in several functionals alike. The model also assumes that H crowds only H, that bare metal atoms crowd only each other, that a co-reactant's own O, N, halogen, Si, B, Al or Zn species crowd only each other (but for O beside a halide or oxide precursor), and that all the rest crowd each other. In DFT's layers those groups do crowd each other. The assumption stands in for a real layer's defects and for reactions on top of it, so the groups' amounts can add up to more than a real face holds. One further run has a single group. Where a layer was calculated in two cells, and its lone fragment binds more strongly in the wider one than in the narrower, that gain is left out, as is any smaller repulsion."}, "checks_against_measurements": ["This model missed our pass mark against published processes (70% of each outcome right, and temperatures within 50 K, better than guessing their median and 75% in order). So did an earlier version, whose cases guided its changes. It ran at its own doses, on flat faces, and is fitted to no case, but wasn't built blind to any. Growth counted, self-limited or not, at any temperature that the paper tried, unless one foreign solid stayed favoured. The figures are rev-vdW-DF2's. Its new cases are too few for a pass. Of 6 processes that grew the metal, it grew it in 3, but all of those are just old cases with one more dose. In 6 that grew an oxide or a nitride, it grew no metal, but nothing else either. For 7 precursors, its temperatures of decomposition were a mean 219 K from the published ones (42% of the absolute temperature; +162 K with its sign), or 120 K (23%; +40 K) if their carbon can become graphite, against 85 K for guessing their median. Many of the published ones are only upper bounds, and one is disputed. On the old cases, which are no test of the changes, it grew the metal in 19 of the 24 that did (RPBE in 4, and rev-vdW-DF2 in 2 if every adsorbate crowds every other), and wrongly in 3 of the 11 that didn't. It was off by 78 K (16%; +58 K) in 18 lowest reported temperatures of growth, against 47 K for guessing, and by 267 K (50%; +255 K) in 8 of decomposition, or 126 K (24%; +37 K) with graphite, against 86 K. Temperatures outside 50 to 650 °C count as those ends, and without graphite 9 of the 15 precursors didn't decompose below 650 °C. Most of the processes that grew the metal burn the ligands of Ru, Rh or Ir, and none confirms the model's growth from a chloride, or of a silicide or an aluminide.", "Against the tabulated enthalpies of 26 whole reactions of 12 precursors (halides, carbonyls and RuO₄), for each molecule of precursor, the mean absolute error was 1.57 eV (47% of the mean size) in rev-vdW-DF2, 1.59 (47%) in r²SCAN+rVV10, 1.94 (57%) in optB88-vdW and 1.76 (52%) in RPBE. Every one was too far uphill in every method, so the methods' spread doesn't show this error. VASP repeated three of them in all but RPBE, and was a further 0.05 to 0.36 eV uphill (2% to 13% of the error). In rev-vdW-DF2, 93 differences between them of over 0.3 eV (5.1 on average) were 15% off, and 95% had the right sign. So rev-vdW-DF2 missed our pass mark (0.5 eV and 15%). For 3 that burn two precursors' ligands, the mean absolute error was 5.53 eV (8.9% of the mean size) in rev-vdW-DF2, 4.46 (7.1%) in r²SCAN+rVV10, 5.67 (9.1%) in optB88-vdW and 4.88 (7.8%) in RPBE. So rev-vdW-DF2 missed our pass mark (the same).", "Against 15 barriers of small molecules on Ru, Rh, Ir and NiAl, derived from measurements (three are those of functionals that match molecular beams, one of them RPBE), the mean absolute error was 0.41 eV (46% of the mean size) in rev-vdW-DF2, 0.50 (55%) in r²SCAN+rVV10, 0.35 (39%) in optB88-vdW and 0.16 (18%) in RPBE. On average rev-vdW-DF2 put the 7 from the gas 0.56 eV (77%) too low, the 5 splittings on the surface 0.29 eV (31%) too low and the 3 recombinations 0.28 eV (22%) too high. In rev-vdW-DF2, 29 differences between them of over 0.2 eV (0.87 on average) were 58% off, and 86% had the right sign. So rev-vdW-DF2 missed our pass mark (0.2 eV and 25%, with differences under 50% off and 85% right in sign). RPBE met it. Trends between faces are barely tested. No measured case had a halogen, a precursor or a large ligand, or was on Mo or a silicide.", "Against 9 binding energies of H, O and small molecules on Ru, Rh and Ir, derived from measurements, the mean absolute error was 0.33 eV (29% of the mean size) in rev-vdW-DF2, 0.49 (43%) in r²SCAN+rVV10, 0.33 (29%) in optB88-vdW and 0.29 (25%) in RPBE. In rev-vdW-DF2, all of them were too strong. RPBE's error is mostly that of NH₃ and two alkanes, which it binds too weakly or not at all. In rev-vdW-DF2, 7 differences between them of over 0.2 eV (0.61 on average) were 25% off, and 100% had the right sign. So rev-vdW-DF2 missed our pass mark (0.2 eV and 25%, with differences under 50% off and 85% right in sign). Trends between faces are barely tested. No measured case had a halogen, a precursor or a large ligand, or was on Mo or a compound."], "this_network": {"fragments": 49, "steps": {"with a saddle": 65, "with no saddle on their lowest proposed path": 2, "with an estimated top": 4, "dropped, since a fragment of theirs falls apart by itself": 2}, "layers": 11}, "how_steps_are_given": "Each functional's list is the reaction energy and the barrier (electronic, in eV), and log10 of the rate constant per second at 200, 300 and 400 °C. All are for the bare face, and count from reactants that lie apart, so crowding changes them. A rate is the constant times each reactant's coverage, and a landing's is for one site at its dose's pressure. The bonds and the prefactor are rev-vdW-DF2's, and the prefactor goes with the electronic barrier at 300 °C. The lists of fastest steps rank only scissions, chosen transfers and desorption, and not additions or most other reverse steps, which may be faster.", "cycle": {"simulation": "rev-vdW-DF2's at 75 °C", "outcome": "unlimited growth, with solid C favoured", "its last cycle's balance for each Ru atom, to two figures, without traces but with side reactions, which an endless supply of gas can make huge": "Ru(CO)5(g) → Ru(s) + 5 CO(g)", "route": "One closed route along that cycle's net flows, for one unit of Ru. Others run beside it, so its net reaction needn't be the balance. On balance this route takes up no CH3CH2I and H2.", "net": {"reaction": "Ru(CO)5(g) → Ru(s) + 5 CO(g)", "electronic energy, and free energy at 200, 300 and 400 °C with each gas at 1 bar, in eV": {"rev-vdW-DF2": [3.42, 0.5, -0.06, -0.6], "r²SCAN+rVV10": [3.63, 0.71, 0.15, -0.39], "optB88-vdW": [3.33, 0.4, -0.15, -0.7], "RPBE": [3.18, 0.25, -0.3, -0.85]}, "agreement": "The functionals disagree on the sign at 300 °C, where they differ by up to 0.45 eV, or 273% of its mean size.", "by_other_methods": {"about": "Enthalpy at 298 K, partly from measurement. The gases and the solid's free atoms are in each method, in Gaussians, with rev-vdW-DF2's vibrations. The atoms condense by their elements' measured enthalpies of sublimation (CRC Handbook, 2000), and a compound forms from its elements in rev-vdW-DF2. It has no spin–orbit coupling, whose lowering of a heavy atom would put deposition further downhill. No rate or simulation uses it. Against the tabulated enthalpies of 12 reductions of gaseous halides and oxides by H₂, the mean absolute error was 0.46 eV (20% of the mean size) in ωB97M-V, 0.55 (23%) in ωB97M(2) and 0.35 (15%) in CCSD(T). So ωB97M-V missed our pass mark (0.5 eV and 15%). On the 26 reactions by which the slabs' methods were checked, the mean absolute error was 0.72 eV (21% of the mean size) in ωB97M-V, 0.85 (25%) in ωB97M(2) and 0.32 (9.4%) in CCSD(T). On the 3 that burn ligands, the mean absolute error was 1.68 eV (2.7% of the mean size) in ωB97M-V, 1.68 (2.7%) in ωB97M(2) and 0.32 (2.1%) in CCSD(T) (on the 1 that gave a value). No scored case had Rh or Ir.", "enthalpy_at_25_°C_eV": {"CCSD(T)": 1.84, "ωB97M-V": 1.41, "ωB97M(2)": 2.31}}}, "doses": [{"dose": "Ru(CO)5", "sum": "Ru(CO)5(g) → Ru(s) + 5 CO(g)", "steps": [{"step": "Ru(CO)5(g) → Ru(CO)5*", "rev-vdW-DF2": [-4.55, 0.0, 3.7, 3.7, 3.6], "r²SCAN+rVV10": [-5.32, 0.0, 3.7, 3.7, 3.6], "optB88-vdW": [-4.32, 0.0, 3.7, 3.7, 3.6], "RPBE": [-2.15, 0.0, 3.7, 3.7, 3.6]}, {"step": "Ru(CO)5* → Ru(CO)4* + CO*, with no saddle by assumption", "note": "Many starts of Ru(CO)5* fell apart as they relaxed on the learned potential PET-MAD, so the simulation lets it split and rejoin with no saddle, beside any path that has one. DFT didn't test that.", "reaction_energy_eV": {"rev-vdW-DF2": -0.22, "r²SCAN+rVV10": -0.18, "optB88-vdW": -0.19, "RPBE": -0.45}}, {"step": "Ru(CO)4* → Ru(CO)3* + CO*", "rev-vdW-DF2": [-0.49, 0.24, 11.0, 11.5, 11.9], "r²SCAN+rVV10": [-0.46, 0.36, 9.8, 10.5, 11.0], "optB88-vdW": [-0.59, 0.1, 12.5, 12.8, 12.9], "RPBE": [-0.72, 0.0, 13.0, 13.1, 13.1], "bonds_at_the_saddle": "Ru–O 2.75 Å", "log10_prefactor": 13.6}, {"step": "Ru(CO)3* → Ru(CO)2* + CO*", "note": "Its top isn't a converged saddle, but is held where a learned potential's was.", "rev-vdW-DF2": [-0.11, 0.21, 11.0, 11.3, 11.6], "r²SCAN+rVV10": [-0.18, 0.24, 10.7, 11.1, 11.4], "optB88-vdW": [-0.08, 0.23, 10.8, 11.2, 11.5], "RPBE": [-0.05, 0.26, 10.4, 10.9, 11.2], "log10_prefactor": 13.2}, {"step": "Ru(CO)2* → Ru(CO)* + CO*", "rev-vdW-DF2": [0.18, 0.41, 9.1, 9.9, 10.5], "r²SCAN+rVV10": [0.25, 0.51, 8.0, 9.0, 9.7], "optB88-vdW": [0.07, 0.33, 10.0, 10.6, 11.1], "RPBE": [-0.23, 0.13, 12.1, 12.4, 12.6], "bonds_at_the_saddle": "Ru–O 3.27 Å", "log10_prefactor": 13.5}, {"step": "Ru(CO)* → Ru* + CO*", "rev-vdW-DF2": [-0.19, 0.27, 10.0, 10.5, 10.9], "r²SCAN+rVV10": [-0.21, 0.27, 9.9, 10.5, 10.8], "optB88-vdW": [-0.22, 0.26, 10.1, 10.5, 10.9], "RPBE": [-0.22, 0.31, 9.6, 10.2, 10.6], "bonds_at_the_saddle": "Ru–C 2.84 Å", "log10_prefactor": 12.9}, {"step": "CO* → CO(g)", "times": "5", "rev-vdW-DF2": [2.03, 2.03, -5.3, -1.7, 0.8], "r²SCAN+rVV10": [2.22, 2.22, -7.3, -3.4, -0.6], "optB88-vdW": [1.99, 1.99, -4.8, -1.3, 1.1], "RPBE": [1.65, 1.65, -1.2, 1.7, 3.7], "log10_prefactor": 16.2}, {"step": "Ru* → Ru(s)", "reaction_energy_eV": {"rev-vdW-DF2": -1.34, "r²SCAN+rVV10": -1.37, "optB88-vdW": -1.26, "RPBE": -1.24}}]}]}, "competing_reactions": {"fastest_steps_of_each_reactant_and_ligand": {"Ru(CO)5*": [{"step": "Ru(CO)5* → Ru(CO)4* + CO*", "rev-vdW-DF2": [-0.22, 0.04, 12.5, 12.6, 12.6], "r²SCAN+rVV10": [-0.18, 0.08, 12.0, 12.2, 12.3], "optB88-vdW": [-0.19, 0.01, 12.8, 12.8, 12.8], "RPBE": [-0.45, 0.0, 13.0, 13.1, 13.1], "bonds_at_the_saddle": "Ru–O 2.89 Å", "log10_prefactor": 12.9}, {"step": "Ru(CO)5* → Ru(CO)5(g)", "rev-vdW-DF2": [4.55, 4.55, -28.8, -20.4, -14.5], "r²SCAN+rVV10": [5.32, 5.32, -37.0, -27.1, -20.2], "optB88-vdW": [4.32, 4.32, -26.4, -18.4, -12.8], "RPBE": [2.15, 2.15, -3.3, 0.7, 3.5], "log10_prefactor": 19.6}], "CH3CH2I*": [{"step": "CH3CH2I* → C2H5* + I*", "note": "In DFT further bonds parted beyond its top.", "rev-vdW-DF2": [-1.63, 0.1, 12.6, 12.7, 12.8], "r²SCAN+rVV10": [-1.84, 0.13, 12.3, 12.5, 12.6], "optB88-vdW": [-1.51, 0.11, 12.5, 12.7, 12.7], "RPBE": [-1.32, 0.16, 12.0, 12.2, 12.4], "bonds_at_the_saddle": "C–I 2.59 Å", "log10_prefactor": 13.6}, {"step": "CH3CH2I* → C2H4* + H* + I*", "note": "In DFT further bonds parted beyond its top. No minimum was found for CH2CH2I*, whose pieces stand for it.", "rev-vdW-DF2": [-2.09, 0.1, 12.6, 12.7, 12.8], "r²SCAN+rVV10": [-2.39, 0.13, 12.3, 12.5, 12.6], "optB88-vdW": [-1.86, 0.11, 12.5, 12.6, 12.7], "RPBE": [-1.54, 0.17, 12.0, 12.2, 12.3], "bonds_at_the_saddle": "C–H 1.17 Å", "log10_prefactor": 13.6}, {"step": "CH3CH2I* → CH3CH2I(g)", "rev-vdW-DF2": [1.43, 1.43, 1.5, 4.0, 5.7], "r²SCAN+rVV10": [1.64, 1.64, -0.8, 2.1, 4.1], "optB88-vdW": [1.4, 1.4, 1.8, 4.3, 6.0], "RPBE": [0.44, 0.44, 12.0, 12.7, 13.1], "log10_prefactor": 16.6}], "H2*": [{"step": "H2* → 2 H*", "rev-vdW-DF2": [-0.71, 0.04, 13.0, 13.1, 13.1], "r²SCAN+rVV10": [-0.77, 0.02, 13.0, 13.1, 13.1], "optB88-vdW": [-0.67, 0.05, 13.0, 13.1, 13.1], "RPBE": [-0.66, 0.04, 13.0, 13.1, 13.1], "bonds_at_the_saddle": "H–H 1.18 Å", "log10_prefactor": 13.4}, {"step": "H2* → H2(g)", "rev-vdW-DF2": [0.52, 0.52, 9.1, 9.9, 10.5], "r²SCAN+rVV10": [0.69, 0.69, 7.3, 8.5, 9.3], "optB88-vdW": [0.44, 0.44, 9.9, 10.6, 11.1], "RPBE": [0.28, 0.28, 11.6, 12.0, 12.3], "log10_prefactor": 14.5}], "CO*": [{"step": "CO* → CO(g)", "values": "as above"}, {"step": "CO* → C* + O*", "rev-vdW-DF2": [-0.25, 2.03, -8.7, -5.1, -2.5], "r²SCAN+rVV10": [-0.44, 2.07, -9.1, -5.4, -2.8], "optB88-vdW": [-0.18, 2.13, -9.8, -5.9, -3.2], "RPBE": [0.21, 2.42, -12.9, -8.5, -5.4], "bonds_at_the_saddle": "C–O 1.77 Å", "log10_prefactor": 12.8}]}, "the_precursor_alone": {"about": "One dose and purge of the precursor on the clean face at 400 °C, in rev-vdW-DF2's simulation.", "gases_given_off_less_taken_up_per_nm2": {"CO(g)": 650000, "Ru(CO)5(g)": -130000}, "left_on_each_nm2": {}, "one_of_its_routes": "Ru(CO)5(g) → Ru(s) + 5 CO(g)", "steps": [{"step": "Ru(CO)5(g) → Ru(CO)5*", "values": "as above"}, {"step": "Ru(CO)5* → Ru(CO)4* + CO*, with no saddle by assumption", "values": "as above"}, {"step": "Ru(CO)4* → Ru(CO)3* + CO*", "values": "as above"}, {"step": "Ru(CO)3* → Ru(CO)2* + CO*", "values": "as above"}, {"step": "Ru(CO)2* → Ru(CO)* + CO*", "values": "as above"}, {"step": "Ru(CO)* → Ru* + CO*", "values": "as above"}, {"step": "CO* → CO(g)", "times": "5", "values": "as above"}, {"step": "Ru* → Ru(s)", "values": "as above"}]}, "by_thermodynamics": {"about": "Each reactant's most favourable overall reaction by itself or with the film, whatever its rate, among the calculated solids and this network's gases, by rev-vdW-DF2's free energy at 300 °C.", "Ru(CO)5": {"reaction": "Ru(CO)5(g) → Ru(s) + 5/2 C(s) + 5/2 CO2(g)", "electronic energy, and free energy at 200, 300 and 400 °C with each gas at 1 bar, in eV": {"rev-vdW-DF2": [-2.92, -3.33, -3.42, -3.5], "r²SCAN+rVV10": [-3.01, -3.42, -3.51, -3.6], "optB88-vdW": [-2.74, -3.15, -3.24, -3.33], "RPBE": [-2.17, -2.57, -2.67, -2.75]}, "agreement": "The functionals agree on the sign at 300 °C, where they differ by up to 0.84 eV, or 26% of its mean size."}, "CH3CH2I": {"reaction": "CH3CH2I(g) → C(s) + CH4(g) + HI(g)", "electronic energy, and free energy at 200, 300 and 400 °C with each gas at 1 bar, in eV": {"rev-vdW-DF2": [-0.24, -0.93, -1.03, -1.14], "r²SCAN+rVV10": [-0.23, -0.91, -1.02, -1.12], "optB88-vdW": [-0.24, -0.92, -1.03, -1.14], "RPBE": [-0.18, -0.86, -0.97, -1.08]}, "agreement": "The functionals agree on the sign at 300 °C, where they differ by up to 0.06 eV, or 6% of its mean size."}, "H2": "none"}, "decomposition_in_the_gas": {"method": "Single points in Gaussian bases in our DFT code, on PBE0-D3(BJ) structures, for the single steps that a search with the learned potential OrbMol-v2 found likeliest. Saddles have transition-state theory's rates, and bonds that break without one a ceiling, from rejoining at every collision. The rates are for 10 Pa of the vapour in 100 Pa of N2, and are forward ones alone, so less is lost where the products rejoin. Surfaces, chains and routes of several steps aren't counted, and can be far faster. Against 5 measured rates of silanes' and aluminium alkyls' eliminations at high pressure, the rates were off by a mean factor of 18.1 in ωB97M-V, 19.8 in PBE0-D3(BJ) and 86.0 in r²SCAN-D4. As free-energy barriers, in ωB97M-V, 8 differences between them of over 0.2 eV (0.68 on average) were 29% off, and 100% had the right sign. So ωB97M-V missed our pass mark (tenfold, with differences under 50% off and 85% right in sign). No transition metal's rate was checked, nor the slowing at low pressure. These rates aren't in the simulation.", "Ru(CO)5": {"fastest_at_400_°C": "Ru(CO)5 → Ru(CO)4 + CO", "log10 of a ceiling on the calculated channels' forward rate per second at 200, 300 and 400 °C": {"ωB97M-V": [3.6, 5.0, 5.8], "PBE0-D3(BJ)": [2.6, 4.4, 5.4], "r²SCAN-D4": [2.2, 4.2, 5.2], "ωB97M(2)": [2.8, 4.5, 5.4], "CCSD(T)": [3.7, 5.1, 5.8]}}, "CH3CH2I": {"fastest_at_400_°C": "CH3CH2I → C2H5 + I", "log10 of a ceiling on the calculated channels' forward rate per second at 200, 300 and 400 °C": {"ωB97M-V": [-9.1, -5.1, -2.4], "PBE0-D3(BJ)": [-9.4, -5.3, -2.5], "r²SCAN-D4": [-8.0, -4.2, -1.5], "ωB97M(2)": [-10.2, -6.0, -3.1], "CCSD(T)": [-10.0, -5.8, -3.0]}}, "H2": {"fastest_at_400_°C": "H2 → 2 H", "log10 of a ceiling on the calculated channels' forward rate per second at 200, 300 and 400 °C": {"ωB97M-V": [-39.8, -31.6, -25.8], "PBE0-D3(BJ)": [-38.0, -30.1, -24.5], "r²SCAN-D4": [-39.4, -31.3, -25.6], "ωB97M(2)": [-39.8, -31.6, -25.8], "CCSD(T)": [-40.2, -31.9, -26.1]}}}}, "simulated_growth": {"about": "Simulated every 25 °C. Growth is the metal's atoms a nm² in the last cycle, and counts from 0.15. It's unlimited, as in chemical vapour deposition, if it's over 30 or if a dose of the precursor by itself still deposits over a quarter as much after 200 to 1,900 s of it, on the shared steps, which lack any traps or routes that this cycle's add. That deposit may then still be changing, by tenfold or more. What one reactant deposits otherwise is named at about that share, and etching is a net loss of the metal. Such rates assume an endless supply of gas. Self-limited growth needn't be saturated, since the cycle may clear the residues that stop a reactant by itself. A window is where growth is self-limited, the metal's share of the deposit is within 9 at.% of the film's, the precursor doesn't go on depositing with its residues, and no foreign solid is named. One is named only if it's favoured at the end of every dose (in unlimited growth, of the precursor's), among the elements and the incomplete set of compounds, nearly all binary, that were calculated. The face also has to hold over one atom a nm² of each of its foreign elements, even if only in whole ligands, so a solid may be favoured within a window too. Of several, the one that gains most for each of its atoms is named, though another may be more stable. All four functionals put every checked deposition from a halide, a carbonyl or RuO4 too far uphill, by about half of its enthalpy's mean size, so a lack of growth, or etching, may be false even where they agree.", "doubt": "The precursor's carbon has no sink in the model's main runs, so any that stays shuts the face, and limits the growth by assumption. A lack of deposition by the precursor alone, or a window's upper end, is therefore no sign that it's stable. In the other limit, if its carbon can also become graphite with no barrier, which may be too easy, the precursor alone first goes on depositing at 75 °C in rev-vdW-DF2. Only bare C atoms and chains become graphite, so any other fragments can jam the face, and delay that by over 100 K. Growth counts as self-limited at 125 °C in r²SCAN+rVV10, though it's unlimited at a lower temperature. Only thresholds tell the two apart, so it may still rise in step with the dose.", "rev-vdW-DF2": {"outcomes": {"50 °C": "no growth of Ru", "75 to 650 °C": "unlimited growth, with solid C favoured"}, "°C": [100, 150, 200, 250, 300, 350, 400], "Ru in a cycle": [2.9, 48, 1000, 11000, 90000, 140000, 130000], "Ru from the precursor alone, with no sink for its carbon": [3.2, 57, 1500, 20000, 130000, 140000, 130000], "Ru from the precursor alone, if its residues can form solids, and its carbon graphite, with no barrier": [3.2, 57, 1500, 20000, 130000, 140000, 130000], "C left in broken ligands by its first dose": [0, 0, 0, 0, 0, 0, 0], "at_50_°C_where_the_cycles_give_no_growth": {"left_on_each_nm2": {"H*": 9.5, "I*": 5.0, "Ru(CO)5*": 2.6, "CO*": 1.6}, "most_limiting_step": "CO* → CO(g), in the dose and purge of Ru(CO)5. Its barrier on the bare face is 2.03 eV. Made ten times faster both ways, it raises the growth a few cycles later from 0.12 to 0.39, the most of 4 tried that pile up no residue. Over the last 20 of 200 more cycles the mean growth is 0.39 with that haste, and 0.12 without."}}, "r²SCAN+rVV10": {"outcomes": {"50 to 75 °C": "no growth of Ru", "100 °C": "unlimited growth, with solid C favoured", "125 °C": "self-limited growth, with solid C favoured", "150 to 650 °C": "unlimited growth, with solid C favoured"}, "°C": [100, 150, 200, 250, 300, 350, 400], "Ru in a cycle": [0.24, 5.2, 96, 1800, 21000, 130000, 130000], "Ru from the precursor alone, with no sink for its carbon": [0.066, 5.2, 100, 2000, 22000, 130000, 130000], "Ru from the precursor alone, if its residues can form solids, and its carbon graphite, with no barrier": [0.066, 5.2, 100, 2000, 22000, 130000, 130000], "C left in broken ligands by its first dose": [0, 0, 0, 0, 0, 0, 0.009], "at_75_°C_where_the_cycles_give_no_growth": {"left_on_each_nm2": {"H*": 13, "I*": 4.9, "Ru(CO)5*": 3.2, "CO*": 0.078}, "most_limiting_step": "CO* → CO(g), in the dose and purge of Ru(CO)5. Its barrier on the bare face is 2.22 eV. Made ten times faster both ways, it raises the growth a few cycles later from 0.023 to 0.074, the most of 5 tried that pile up no residue. Over the last 20 of 200 more cycles the mean growth is 0.074 with that haste, and 0.023 without."}}, "optB88-vdW": {"outcomes": {"50 °C": "unlimited growth", "75 to 650 °C": "unlimited growth, with solid C favoured"}, "°C": [100, 150, 200, 250, 300, 350, 400], "Ru in a cycle": [4.3, 160, 3100, 30000, 140000, 140000, 130000], "Ru from the precursor alone, with no sink for its carbon": [5.5, 210, 4700, 50000, 140000, 140000, 130000], "Ru from the precursor alone, if its residues can form solids, and its carbon graphite, with no barrier": [5.5, 210, 4700, 50000, 140000, 140000, 130000], "C left in broken ligands by its first dose": [0, 0, 0, 0, 0, 0, 0]}, "RPBE": {"outcomes": {"50 to 625 °C": "unlimited growth, with solid C favoured", "650 °C": "unlimited growth"}, "°C": [100, 150, 200, 250, 300, 350, 400], "Ru in a cycle": [720, 14000, 120000, 150000, 140000, 140000, 130000], "Ru from the precursor alone, with no sink for its carbon": [770, 15000, 130000, 150000, 140000, 140000, 130000], "Ru from the precursor alone, if its residues can form solids, and its carbon graphite, with no barrier": [770, 15000, 130000, 150000, 140000, 140000, 130000], "C left in broken ligands by its first dose": [0, 0, 0, 0, 0, 0, 0]}, "rev-vdW-DF2, if every adsorbate crowds every other": {"50 °C": "no growth of Ru", "75 °C": "unlimited growth", "100 to 375 °C": "unlimited growth, with solid C favoured", "400 to 525 °C": "unlimited growth", "550 to 650 °C": "unlimited growth, with solid C favoured"}, "rev-vdW-DF2, if a metal atom can join or leave the film with one halogen, as at a kink": {"50 °C": "no growth of Ru", "75 to 650 °C": "unlimited growth, with solid C favoured"}}, "one_simulated_cycle": {"about": "Cycle 100 of rev-vdW-DF2's simulation at 75 °C, on each nm². Only the largest amounts are given.", "doses": [{"dose": "Ru(CO)5", "gases_given_off_less_taken_up": {"CO(g)": 6.2, "Ru(CO)5(g)": -1.5, "H2(g)": 0.68}, "left_after_its_purge": {"I*": 5.0, "H*": 4.0, "CO*": 3.0, "Ru(CO)5*": 2.1, "Ru(CO)4*": 0.13}}, {"dose": "CH3CH2I", "gases_given_off_less_taken_up": {"CO(g)": 0.62, "H2(g)": 0.052, "Ru(CO)5(g)": 0.038}, "left_after_its_purge": {"I*": 5.0, "CO*": 5.0, "H*": 3.9, "Ru(CO)5*": 1.5, "Ru(CO)4*": 0.14}}, {"dose": "H2", "gases_given_off_less_taken_up": {"H2(g)": -0.73, "CO(g)": 0.51}, "left_after_its_purge": {"CO*": 6.6, "H*": 5.3, "I*": 5.0, "Ru(CO)5*": 1.1, "Ru(CO)4*": 0.14}}]}, "simulated_window_up_to_400_°C": {"rev-vdW-DF2": "none", "r²SCAN+rVV10": "none", "optB88-vdW": "none", "RPBE": "none", "agreement": "No functional has one.", "rev-vdW-DF2, if every adsorbate crowds every other": "none", "rev-vdW-DF2, if a metal atom can join or leave the film with one halogen, as at a kink": "none", "self-limited growth, without the window's other conditions": {"rev-vdW-DF2": "none", "r²SCAN+rVV10": "125 °C", "optB88-vdW": "none", "RPBE": "none"}}}